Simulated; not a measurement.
{"formula": "MnRh2O6", "space_group": "P4_2/mnm", "property": "plasma frequency and Fermi velocity", "method": {"name": "r²SCAN+U (U = 1.7 eV on Mn)", "program": "The DFT code and BoltzTraP2 26.3.1", "known_error": "In our tests on 28 metals, its plasma frequencies missed the measured ones by 13% in the median and were mostly too high, most of all in the magnets Fe and FeSn, at 1.7 and 2.6 times the measured."}, "notes": ["BoltzTraP2 interpolated the bands from 726 irreducible k-points. The sums over the Fermi surface are at 300 K, without spin–orbit coupling. The plasma frequency is Drude's, unscreened. All electrons are taken to have one mean free path λ, which isn't calculated. Correlations that make electrons heavier are left out.", "These figures depend on the U, and this method can leave a real Mott insulator metallic.", "These are the figures of the magnetic order that is given, and can change much with that order.", "The remaining notes are on the crystal's structure and ground state.", "r²SCAN+U can choose the wrong magnetic order, or give one to a crystal that really has none."], "caution": "Some of these results are doubtful; see the notes after them.", "values": {"plasma_frequency_eV": 0.83, "rms_fermi_velocity_1e5_m_per_s": 1.25, "resistivity_times_mean_free_path_1e-16_ohm_m2": 100, "lowest_plasma_frequency_eV": 0.74, "highest_plasma_frequency_eV": 0.87, "resistivity_times_mean_free_path_along_best_axis_1e-16_ohm_m2": 93.8, "resistivity_times_mean_free_path_along_worst_axis_1e-16_ohm_m2": 117, "spin_polarisation_of_current_percent": 54}, "structure": {"cell": {"a": 4.464, "c": 9.066}, "sites": [["Mn", "2a", 0, 0, 0], ["Rh", "4e", 0, 0, 0.3328], ["O", "4f", 0.3006, 0.3006, 0], ["O", "8j", 0.3073, 0.3073, 0.3381]], "relaxed_in": "r²SCAN+U (U = 1.7 eV on Mn)", "starting_structure": "a calculated one from the Alexandria database"}, "ground_state": {"method": "r²SCAN+U", "program": "dft", "energy_above_hull_meV_per_atom": 24, "magnetic_order": "ferrimagnetic"}, "notes_on_the_results": {"notes": ["The plasma frequency is 0.87 eV in the ab plane and 0.74 along c, with a root mean square of 0.83.", "The resistivity times λ is 93.8 × 10⁻¹⁶ Ω m² in the ab plane and 117 along c, with a harmonic mean of 100.", "The mean plasma frequency is 0.73 eV for the majority spin and 0.40 eV for the minority spin, which add in squares. In these sums the two spins have 0.10 and 0.07 states per eV and atom, with root-mean-square velocities of 1.43 and 0.94 × 10⁵ m/s. With one relaxation time, the current's spin polarisation is 54%, in favour of the majority spin.", "In this method it has few carriers, whose number rests on a slight overlap of the bands, so these figures are only rough.", "The remaining notes are on the crystal's structure and ground state.", "The crystal comes out as a metal with its U, which suits insulators: a U favours moments, and an order of charges or orbitals that would open a gap can be missed.", "The ground state leaves out spin–orbit coupling, which is strong on Rh, and can change or remove the moments, and with them the order and any gap."]}, "run_times": {"this_property": ["r²SCAN+U single point with band energies, 8 runs (18 atoms, 512 k-points, spin-polarised): from 18 s (bands at 56 k-points) to 57 s (bands at 320 k-points) on 16 vCPUs (AMD EPYC), summing to 5.0 min.", "BoltzTraP2, band interpolation and Boltzmann transport, 4 runs (18 atoms): from 4 s (10 bands, 56 irreducible k-points) to 9 s (11 bands, 726 irreducible k-points) on 4 vCPUs (AMD EPYC), summing to 22 s.", "Together these used 82 vCPU-minutes."]}}